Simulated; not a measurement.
{"formula": "Ba6Te5", "space_group": "C2/m", "property": "magnetic ground state among collinear orders", "method": {"name": "r²SCAN+rVV10", "program": "dft", "known_error": "On metals with no moment on V to Ni or in an f shell in our tests, it told rightly whether a magnet has a net moment or is an antiferromagnet in 4 of 7, gave moments to 7 of 18 that have no magnetic order, and made weak magnets' moments several times too large. Its competing phases and elements may have used any of our builds. Put on one zero, their energies agreed within 0.13 meV per atom in nine of ten, but about one magnetic run in fifty ended in another state."}, "notes": ["The values with spin–orbit coupling rest on a further run, with no atom moved and the spins started along c. All the others leave it out."], "caution": "Some of these results are doubtful; see the notes after them.", "structure": {"cell": {"a": 8.535, "b": 14.782, "c": 8.534, "beta": 109.45}, "sites": [["Ba", "4i", 0.2459, 0, 0.7529], ["Ba", "8j", 0.2462, 0.1692, 0.247], ["Te", "2a", 0, 0, 0], ["Te", "4g", 0, 0.3342, 0], ["Te", "4h", 0, 0.1669, 0.5]], "relaxed_in": "r²SCAN+rVV10", "starting_structure": "a calculated one from the Alexandria database"}, "values": {"magnetic_order": "ferromagnetic", "kind_of_order_is_decided_in_this_method": false, "net_moment_μB_per_formula_unit": 0.88, "magnetisation_T": 0.02, "spin_polarisation_at_fermi_level_percent": -26, "with_spin_orbit": {"net_spin_moment_μB_per_formula_unit": 0.8}, "without_it_on_the_same_k_points": {"net_spin_moment_μB_per_formula_unit": 0.8}, "list_of_orders": [{"order": "parallel spins", "energy_meV_per_magnetic_atom": 0}, {"order": "no moments", "energy_meV_per_magnetic_atom": 15.4}]}, "ground_state": {"method": "r²SCAN+rVV10", "program": "dft", "energy_above_hull_meV_per_atom": 42}, "notes_on_the_results": {"notes": ["By their coarse meshes of k-points, the list's energies can be several meV off.", "The polarisation is averaged over about 0.1 eV, and is negative since it favours the minority spin.", "The magnetic order is undecided, since no order with opposed spins was tried. The values are for parallel spins. The moment lies between the atoms. DFT often gives a metal weak moments that the real one lacks, so this one's may not be real.", "This is the lowest state found from two collinear starts. The list's distances and energies, per Ba, are from rougher runs with fewer k-points, on the structure relaxed from parallel spins. With the two compared states relaxed and with the full k-points, the best other state lies 7.3 meV per Ba higher. Most of the moment lies outside the spheres of the atoms that count as magnetic, so these energies aren't couplings between those atoms' spins."]}}